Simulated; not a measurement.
{"step": "Si–H → bare Si + H in a nearby bond, in a cell of charge −1", "site": "a dangling bond on Si, backed by two Si and one Ge (a model of the Pb1 centre)", "place": "1.0 Å into the Si₀.₇₅Ge₀.₂₅ from interface 1, strained Si₀.₇₅Ge₀.₂₅(001) under SiO₂", "stack": "SiO₂ on strained Si₀.₇₅Ge₀.₂₅(001)", "series": ["H that leaves one passivated site, to end in a nearby bond (at H109, a dangling bond on Si, backed by two Si and one Ge (a model of the Pb1 centre)) in a stack of SiO₂ on strained Si₀.₇₅Ge₀.₂₅(001), by the charge", "the step X–H → bare X + H in a nearby bond, in a cell of charge −1 (X is the site's own atom), at the dangling bonds in a stack of SiO₂ on strained Si₀.₇₅Ge₀.₂₅(001)", "X–H → bare X + H in a nearby bond, in a cell of charge −1 (X is the site's own atom), at the dangling bond that H109 leaves in a stack of SiO₂ on Si(001) (model 3), and in stacks of the same bonding, by the channel's share of Ge"], "model": "The clean cell has 208 atoms and is 10.9 × 10.9 Å in the plane. It repeats 18 Å of Si₀.₇₅Ge₀.₂₅ and 12 Å of amorphous SiO₂, with no vacuum. In the plane the Si₀.₇₅Ge₀.₂₅ has r²SCAN's lattice constant of Si (a = 5.444 Å). The alloy is ordered, but its atoms that bond to the film's anions are all Si, and so are those that bear H. Its band edges are those of a 16-atom cell of another order, which in r²SCAN lay within 0.06 eV (about 10% of the gap) of the mean of six random 64-atom ones. The film is one small, fully bonded network of about 2.2 g/cm³, which stands in for the glass. The channel's atoms with one, two and three bonds to O number 2, 5 and 2 at interface 1, and 2, 5 and 0 at interface 2. The cell has the bonds of a model of SiO₂ on Si(001). That is one of 48 networks that were annealed by switching bonds under a model of springs, with six H atoms on chosen sorts of site. The learned potential PET-MAD relaxed the lowest, and r²SCAN chose among eight for a low energy, a clean gap, a small field in the channel and a usual density. The cell was aged until 47 anneals and pushes with PET-MAD proposed nothing that r²SCAN put 0.01 eV lower. r²SCAN then relaxed its atoms and its period. A real interface has many local structures, and this is only one. The disorder of so small a cell leaves a built-in field of about 0.5 V/nm in the film, in HSE06, which shifts its levels with depth. The alloy's order has two planes of pure Si and two of half Ge in turn, which a trend with depth will follow. The three planes beside interface 2 have no Ge.", "method": "Plane-wave PAW DFT in our DFT code, with waves that fade out about a cutoff of 510 eV and end at 561, the one k-point (¼, ¼, ¼) and 0.01 eV of Gaussian smearing. A model of springs sketched routes for this step, with its possible partners and the sides from which they meet. A learned potential followed those, and proposed 4 routes. The meta-GGA r²SCAN took a single point at each one's top, and relaxed the ends of each, with all atoms free in a fixed lattice. It ran a climbing-image nudged elastic band of five inner images on 3 of them, and the one with about the lowest top is given, with a preference for the named bonds and for low ends. The screened hybrid HSE06 then relaxed that route's ends and band again. The values in the double range-separated hybrid HISS are single points on HSE06's structures. A charge's periodic images are removed by this study's own solution of Komsa and Pasquarello's model for layered dielectrics. A band edge is the bulk's in the same functional, lined up by the potential in its layer. Every functional's start, top and end were solved with a search for lower electronic states. This is one step at one site of one model, and another mechanism can be lower. The energies have no vibrations, tunnelling or temperature.", "known_errors": "Against 10 measured activation energies of H₂'s reaction with dangling bonds and of the H's loss, with zero-point terms, HSE06 was 0.35 eV off on average (16% of their size). That missed our marks, but beat predicting no change between like cases. The others' mean misses were: HISS 0.36 eV (17%), r²SCAN 0.39 eV (18%). At the Si and Ge of a channel, its barriers counted from H₂ in the gas were on average 0.33 eV too low (21%), and its energies to free an H atom 0.48 eV too high (18%). Some of the measured barriers count from H₂ dissolved in the oxide, which could move that first error by 0.1 eV (6%) either way. Those are all in Si, SiGe, SiC or SiO₂, and no other material's, passivant's or step's energy was checked. In 162 cases drawn at random, a wider search from another seed found a top over 0.1 eV lower in r²SCAN for 11, by up to 1.05 eV (65% of its barrier). In 124 cases, VASP's r²SCAN barrier on the same structures differed by 0.01 eV on average (0.9%).", "notes": ["In r²SCAN another route's end, with the products placed otherwise, lies 0.24 eV under this one's, so the barrier from there is that much higher.", "In HSE06, HISS and r²SCAN the start has an electron in the stack's own bands, or on atoms further from the site. Its energy then may depend on this thin cell, so no barrier or reaction energy uses it."], "conventions": "The reaction energy is the end's less the start's. Each is this route's own local minimum, with the reactants or the products side by side, and their lowest form can lie well under it. Atoms keep their numbers in the clean stack, but for added ones and the site's own H, which follow those, and z runs across the layers. Each near atom is given in one periodic image, so a bond may cross the cell's edge. An IAO charge is an atom's charge in our DFT code's intrinsic atomic orbitals. This thin cell's gap is wider than the bulk's, so it can hold a carrier on atoms that it would leave in a thick layer.", "bonds_in_HSE06": {"broken": ["Si85–Si94", "Si102–H209"], "formed": ["Si85–H209", "Si94–H209"]}, "reverse_barrier_eV": {"HSE06": 0.32, "HISS": 0.34, "r²SCAN": 0.38}, "eV over the neutral passivated site alone and an electron at the conduction edge of Si₀.₇₅Ge₀.₂₅": {"top": {"HSE06": 2.87, "HISS": 3.13, "r²SCAN": 2.84}, "end": {"HSE06": 2.55, "HISS": 2.79, "r²SCAN": 2.46}}, "paths": {"HSE06": {"distance_along_it_angstrom": [0.0, 1.34, 2.67, 3.52, 4.7, 6.04, 7.42], "uncorrected_energy_eV": [0.0, 0.4, 1.98, 2.05, 2.57, 2.43, 2.27], "lengths_angstrom": {"Si85–Si94": [2.36, 2.35, 2.34, 2.33, 2.43, 2.45, 3.26], "Si85–H209": [4.65, 3.73, 2.4, 1.62, 1.66, 1.64, 1.65], "Si94–H209": [3.21, 2.9, 2.5, 2.53, 1.89, 1.96, 1.64], "Si102–H209": [1.47, 1.46, 1.76, 2.52, 2.63, 3.51, 3.22]}}, "r²SCAN": {"distance_along_it_angstrom": [0.0, 1.16, 2.45, 3.6, 4.8, 6.25, 7.7], "uncorrected_energy_eV": [0.0, 0.28, 1.49, 2.03, 2.51, 2.34, 2.17], "lengths_angstrom": {"Si85–Si94": [2.36, 2.35, 2.35, 2.34, 2.42, 2.43, 3.25], "Si85–H209": [4.68, 3.96, 2.7, 1.61, 1.68, 1.63, 1.65], "Si94–H209": [3.22, 2.99, 2.56, 2.54, 1.86, 2.03, 1.64], "Si102–H209": [1.48, 1.46, 1.57, 2.55, 2.64, 3.64, 3.22]}}}, "hydrogen's_vibrations_in_r²SCAN": {"moving_atoms_with_all_others_held": ["H209"], "harmonic_modes_per_cm": {"start": [604, 662, 2248], "top": ["134i", 671, 999], "end": [556, 643, 1504]}, "zero_point_energy_to_add_eV": {"barrier": {"H": -0.114, "D": -0.081}, "reverse_barrier": {"H": -0.064, "D": -0.045}, "reaction_energy": {"H": -0.05, "D": -0.036}}}, "rates": {"about": "Estimates as (kT/h) exp(−barrier/kT), with any zero-point term above, and with no entropy or tunnelling. They are for atoms that already lie as at that end, so the supply of a reactant isn't in them. A barrier under 0.15 eV has none, nor has a path with no top between its ends, or an end that is held or that lies over a dip. The isotope ratio is from the harmonic partition functions of the modes above. An error of 0.1 eV is a factor of 18 at 125 °C, and of 6 at 400 °C.", "reverse at 125 °C": {"log10_per_second": {"HSE06": 9.7, "HISS": 9.4, "r²SCAN": 8.9}, "spread_in_decades": 0.8, "rate_over_that_with_D_for_every_moving_H": 1.9}, "reverse at 400 °C": {"log10_per_second": {"HSE06": 11.2, "HISS": 11.1, "r²SCAN": 10.8}, "spread_in_decades": 0.4, "rate_over_that_with_D_for_every_moving_H": 1.6}}, "electrons_in_HSE06": {"gap of Si₀.₇₅Ge₀.₂₅, eV": 0.91, "start": {"iao_charges": {"H209": -0.07, "Si102": 0.01, "Si85": 0.03, "Si94": -0.12}, "hirshfeld_spins": {"Si32": 0.02, "Si8": 0.02, "Si38": 0.02, "Ge39": 0.02}}, "top": {"iao_charges": {"H209": -0.05, "Si102": -0.36, "Si85": 0.12, "Si94": -0.05}, "hirshfeld_spins": {"Si94": 0.16, "H209": 0.14, "Si85": 0.11, "Si86": 0.08}, "localised orbitals over the valence edge of Si₀.₇₅Ge₀.₂₅": [{"eV": 0.36, "spin": "down", "filling": 1.0, "largest_shares": {"Si102": 0.41, "Ge91": 0.06}}, {"eV": 0.51, "spin": "up", "filling": 1.0, "largest_shares": {"H209": 0.13, "Si94": 0.12, "Si85": 0.08, "Si102": 0.08}}, {"eV": 1.35, "spin": "down", "filling": 0.0, "largest_shares": {"H209": 0.1, "Si94": 0.09, "Si85": 0.06, "Si86": 0.06}}]}, "end": {"iao_charges": {"H209": -0.11, "Si102": -0.33, "Si85": 0.09, "Si94": -0.01}, "hirshfeld_spins": {"Si85": 0.19, "Si94": 0.16}, "localised orbitals over the valence edge of Si₀.₇₅Ge₀.₂₅": [{"eV": 0.14, "spin": "down", "filling": 1.0, "largest_shares": {"Si102": 0.38, "Ge91": 0.07}}, {"eV": 1.04, "spin": "up", "filling": 1.0, "largest_shares": {"Si85": 0.15, "Si94": 0.12, "H209": 0.09, "Si102": 0.03}}]}}, "ends_in_HSE06": {"start": [{"atom": "H209", "bonds_angstrom": {"Si102": 1.474}}, {"atom": "Si102", "bonds_angstrom": {"H209": 1.474, "Si97": 2.331, "Si94": 2.334, "Ge91": 2.365}, "bond_angles_degrees": [101.0, 108.9, 109.4, 111.3, 112.7, 113.0]}, {"atom": "Si85", "bonds_angstrom": {"Si80": 2.344, "Si94": 2.36, "Si77": 2.384, "Ge95": 2.417}, "bond_angles_degrees": [104.8, 106.4, 107.8, 109.3, 112.6, 115.8]}, {"atom": "Si94", "bonds_angstrom": {"Si102": 2.334, "Si86": 2.335, "Si101": 2.339, "Si85": 2.36}, "bond_angles_degrees": [101.1, 105.0, 105.0, 111.9, 116.1, 116.1]}], "end": [{"atom": "H209", "bonds_angstrom": {"Si94": 1.638, "Si85": 1.653}, "bond_angles_degrees": [163.8]}, {"atom": "Si102", "bonds_angstrom": {"Si94": 2.304, "Si97": 2.326, "Ge91": 2.408}, "bond_angles_degrees": [88.7, 100.5, 100.6]}, {"atom": "Si85", "bonds_angstrom": {"H209": 1.653, "Si80": 2.314, "Si77": 2.347, "Ge95": 2.365}, "bond_angles_degrees": [100.3, 102.5, 104.0, 111.1, 115.7, 120.1]}, {"atom": "Si94", "bonds_angstrom": {"H209": 1.638, "Si86": 2.295, "Si102": 2.304, "Si101": 2.321}, "bond_angles_degrees": [97.0, 104.5, 108.2, 108.6, 110.0, 124.9]}]}, "near_atoms_in_HSE06_angstrom": {"start": {"H209": [2.05, -0.19, 2.16], "Si85": [-0.61, -0.06, -1.66], "Si94": [0.79, -1.54, -0.47], "Ge95": [-1.81, 1.55, -0.31], "Si102": [2.49, -0.57, 0.8], "O152": [-0.04, 0.29, 3.01], "Si101": [-0.28, -3.03, 0.99], "O171": [-0.77, -2.17, 2.29], "Si123": [-1.27, -0.78, 2.95], "Si80": [0.75, 1.24, -3.06], "Ge91": [3.51, 1.22, -0.36], "Si125": [0.42, 1.84, 3.24], "Si77": [-2.05, -1.41, -2.99], "Si86": [2.03, -2.9, -1.91], "O191": [2.0, 2.24, 3.06], "O144": [0.78, -4.17, 1.49], "Si97": [4.1, -2.17, 1.29], "Si84": [-3.32, 2.7, -1.78], "Ge71": [-0.6, 2.65, -4.45], "Si81": [4.86, -0.14, -1.76], "O197": [3.61, -2.91, 2.65], "O107": [4.36, -3.33, 0.2], "Si89": [3.31, -4.33, -0.57], "Si66": [-3.36, -0.12, -4.45], "O108": [-5.28, -1.56, 1.28], "Si138": [3.33, -2.91, 4.23], "O177": [3.97, -1.56, 4.8]}, "top, those over 0.1 Å from the start": {"H209": [0.0, 0.0, 0.0], "Si85": [-0.55, -0.03, -1.56], "Si94": [1.0, -1.54, -0.44], "Si102": [2.34, -0.42, 1.11], "Ge91": [3.49, 1.14, -0.3], "Si97": [4.0, -2.07, 1.29], "O107": [4.32, -3.22, 0.17], "O108": [-5.35, -1.49, 1.29]}, "end, those over 0.1 Å from the start": {"H209": [0.06, -0.76, -0.81], "Si85": [-0.82, 0.19, -1.84], "Si94": [1.22, -1.7, -0.15], "Ge95": [-1.86, 1.64, -0.3], "Si102": [2.48, -0.4, 1.28], "Si101": [-0.18, -3.08, 1.07], "Ge91": [3.5, 1.12, -0.29], "O144": [0.74, -4.33, 1.62], "O197": [3.67, -3.0, 2.64], "O107": [4.34, -3.23, 0.18]}}, "other_routes_in_r²SCAN": ["Its top lies 0.04 eV over the given one's.", "Its top lies 0.04 eV over the given one's."], "run_times": ["r²SCAN relaxation in our DFT code (208 atoms): 37 s on 16 vCPUs (AMD EPYC).", "r²SCAN single point with a search for lower states in our DFT code, 4 runs (208 atoms): 97 to 497 s each on 16 vCPUs (AMD EPYC, Intel Xeon).", "sketches of the reaction's routes from a model of springs: 3 s on 2 vCPUs (AMD EPYC).", "searches for saddles and their ends with a learned potential, and not DFT (208 atoms): 50 s on one shared H100.", "r²SCAN single point in our DFT code, 4 runs (208 atoms): 51 to 124 s each on 16 vCPUs (AMD EPYC, AMD EPYC 9755, Intel Xeon 6975P-C).", "r²SCAN relaxation of a reaction's end in our DFT code, 8 runs (208 atoms): 105 to 335 s each on 16 vCPUs (AMD EPYC, Intel Xeon).", "r²SCAN elastic band in our DFT code, 3 runs (208 atoms): 1,505 to 5,198 s each on 16 vCPUs (AMD EPYC).", "HSE06 relaxation in our DFT code (208 atoms): 221 s on 16 vCPUs (AMD EPYC).", "HSE06 single point with a search for lower states in our DFT code, 4 runs (208 atoms): 32 to 36 s each on one H100.", "HSE06 relaxation of a reaction's end in our DFT code, 2 runs (208 atoms): 378 to 594 s each on 16 vCPUs (AMD EPYC).", "HSE06 elastic band in our DFT code (208 atoms): 6,406 s on 32 vCPUs (AMD EPYC).", "HISS single point with a search for lower states in our DFT code, 3 runs (208 atoms): 44 to 48 s each on one H100.", "HISS single point with a search for lower states in our DFT code (208 atoms): 58 s on one H200.", "r²SCAN displacements of hydrogen in our DFT code, 3 runs (208 atoms): 201 to 332 s each on 16 vCPUs (AMD EPYC)."]}